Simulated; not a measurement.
{"formula": "BaSrCa2Te4", "space_group": "P2/m", "property": "Bader charges", "method": {"name": "r²SCAN+rVV10, with Bader's analysis of the density", "program": "our DFT code", "known_error": "In our tests on over 100 crystals, our DFT code's and VASP's mean charges of an element differed by 0.01 e in the median, and by about 0.3 e at most, in perchlorates, where our DFT code's match a calculation with all the electrons."}, "notes": ["A Bader charge is not an oxidation state: in a salt it's usually smaller, and in an alloy it also counts how the atoms share the space.", "Our own script averages the atoms' charges, and gives any maximum of the density on a bond between two like atoms of a non-metal or metalloid to those atoms.", "The values leave out spin–orbit coupling.", "The remaining notes are on the crystal's structure and ground state.", "The gap in r²SCAN+rVV10 is typically 20 to 30% too narrow, by our tests.", "With spin–orbit coupling a gap in r²SCAN+rVV10 is usually too narrow, so it needn't be nearer the real one than the gap without."], "values": {"mean_charges_e": {"Ba": 1.38, "Sr": 1.49, "Ca": 1.49, "Te": -1.46}, "mean_basin_volumes_Å3": {"Ba": 28.1, "Sr": 21.0, "Ca": 15.2, "Te": 51.9}}, "structure": {"cell": {"a": 8.077, "b": 4.66, "c": 8.091, "beta": 109.4}, "sites": [["Ba", "1a", 0, 0, 0], ["Sr", "1e", 0.5, 0.5, 0], ["Ca", "1f", 0, 0.5, 0.5], ["Ca", "1g", 0.5, 0, 0.5], ["Te", "2m", 0.2503, 0, 0.7331], ["Te", "2n", 0.2632, 0.5, 0.2716]], "relaxed_in": "r²SCAN+rVV10", "starting_structure": "a calculated one from the Alexandria database"}, "ground_state": {"method": "r²SCAN+rVV10", "program": "our DFT code", "energy_above_hull_meV_per_atom": 22, "magnetic_order": "none"}, "run_times": {"this_property": ["Our DFT code, r²SCAN+rVV10 single point with Bader charges (8 atoms, 128 k-points): 30 s on 4 vCPUs (AMD EPYC)."]}}